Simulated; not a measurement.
{"material": "amorphous Al₃₆Na₃₁Si₁₇Zr₁₆ oxide", "family": "silicate glasses and oxynitrides", "design": {"base": "Al", "second": "Si", "second_percent": 17, "third": "Na", "third_percent": 31, "fourth": "Zr", "fourth_percent": 16, "nitrogen": 0}, "nominal_atomic_percent": {"Al": 15.29, "Na": 13.16, "O": 57.54, "Si": 7.22, "Zr": 6.79}, "method": "The learned potential PET-MAD-S 1.6 cooled 6 melts of about 98 atoms (starting temperature 3300 to 3700 K) at 73 to 82 K/ps, with its pressure corrected to DFT's, to 45% of their starting temperature, and then to 300 K in a few ps. r²SCAN+rVV10 then relaxed each glass's atoms and volume at 0 K. Springs kept the hot anions from pairing. So fast a quench leaves more disorder than a real glass has, and the composition may really crystallise or unmix. VASP then calculated the cells in r²SCAN+rVV10 at one k-point, without spin. A cell counts as relaxed if no force is over 0.15 eV/Å. A learned potential proposes how the ions follow a strain or a field, and directions in which it slides are pinned. That can leave one cell's modulus a fifth too high. The moduli are Voigt's averages, an upper bound. Neighbours are counted within 1.32 times the cation's usual distance to its three nearest anions, and their means are over the cations. The mean bond length averages each kind of bond's median. The formation energy is from the elements' crystals and molecules, whose runs had their own cutoff and k-meshes, with no correction. The electrons' responses are plain r²SCAN's. The spectrum is of independent electrons on a finer mesh, with the empty bands raised by HSE06's shift. Tauc's line is fitted where α is 30,000 to 200,000 per cm, and no gap is given where it ends well below the cells' lowest transitions. The index is at 633 nm, from ε∞ in a finite field, with that spectrum's dispersion.", "check_against_measurements": {"summary": "Against measurements on dense films and bulk glasses of oxides and oxynitrides, this method's mean error, and its root-mean-square error in a change, were: density 1% low and 5% (45 cases); Young's modulus 18% low and 21% (29 cases); index 1% high and 3% (34 cases); dielectric constant κ 3% low and 37% (76 cases); Tauc gap 13% low and 23% (31 cases, and 1 with no value). Over amorphous materials of all sorts, they were 1% high and 2% for 50 bond lengths, and 1% high and 13% for 53 coordination numbers. No formation energy or thermal conductivity was compared.", "properties": {"density": {"bar": "met", "least_change_taken_as_resolved": "12%"}, "Young's modulus": {"bar": "missed, with an error in a change of 21% (23% among films), against a bar of 11% and 64% for predicting no change", "least_change_taken_as_resolved": "26%"}, "refractive index": {"bar": "missed, with an error in a change of 4.1% among films, against a bar of 3.5% and 19% for predicting no change", "least_change_taken_as_resolved": "7%"}, "dielectric constant κ": {"bar": "missed, with an error in a change of 37% (45% among films), against a bar of 15% and 90% for predicting no change", "least_change_taken_as_resolved": "57%"}, "Tauc gap": {"bar": "missed, with an error in a change of 23%, against a bar of 9% and 39% for predicting no change", "least_change_taken_as_resolved": "26%"}, "mean bond length": {"bar": "missed, with an error in a change of 2.7% among films, against a bar of 2% and 22% for predicting no change", "least_change_taken_as_resolved": "4%"}, "mean coordination number": {"bar": "missed, with an error in a change of 13% (15% among films), against a bar of 10% and 69% for predicting no change", "least_change_taken_as_resolved": "17%"}}}, "density_g_per_cm3": {"mean": 3.088, "standard_error": 0.029, "cells": 6}, "youngs_modulus_gpa": {"mean": 80.757, "standard_error": 2.664, "cells": 6}, "refractive_index": {"mean": 1.647, "standard_error": 0.002, "cells": 4}, "static_dielectric_constant": {"mean": 8.187, "standard_error": 0.327, "cells": 4}, "tauc_gap_ev": {"mean": 5.871, "standard_error": 0.063, "cells": 4}, "mean_coordination": {"mean": 4.805, "standard_error": 0.052, "cells": 6}, "mean_bond_length_angstrom": {"mean": 2.052, "standard_error": 0.015, "cells": 6}, "formation_energy_ev_per_atom": {"mean": -3.03, "standard_error": 0.004, "cells": 6}, "reuss_lower_bound_on_youngs_modulus_gpa": 70.286, "neighbours": {"Al": {"O": {"number": 4.156, "median_distance_angstrom": 1.766}}, "Na": {"O": {"number": 5.564, "median_distance_angstrom": 2.44}}, "O": {"Al": {"number": 1.1, "median_distance_angstrom": 1.766}, "Na": {"number": 1.276, "median_distance_angstrom": 2.44}, "Si": {"number": 0.506, "median_distance_angstrom": 1.628}, "Zr": {"number": 0.665, "median_distance_angstrom": 2.105}}, "Si": {"O": {"number": 4.0, "median_distance_angstrom": 1.628}}, "Zr": {"O": {"number": 5.65, "median_distance_angstrom": 2.105}}}, "spectrum": {"note": "Near and below the gap it includes the defect states that so fast a quench leaves.", "photon_energy_ev": [4.9, 5.4, 5.9, 6.4, 6.9, 7.4, 7.9, 8.4, 8.9], "epsilon_2": [0.0, 0.002, 0.045, 0.235, 0.775, 1.543, 1.981, 2.159, 2.148]}, "notes_on_the_results": {"remarks": ["HSE06's highest filled and lowest empty levels at Γ, which may be a defect's, lie 5.27, 5.42, 5.44, 5.30 eV apart in the cells. It puts the six levels on each side of the gap 1.18 eV further apart, on average, than r²SCAN does.", "Tauc's line is fitted to the cells' mean r²SCAN spectrum of independent electrons, raised by that much, where α is 30,000 to 200,000 cm⁻¹. α first reaches 10,000 cm⁻¹ at 6.05 eV and 100,000 cm⁻¹ at 6.80 eV.", "The cells' own indices are 1.649, 1.642, 1.646, 1.652, and those cells' mean density is 3.048 g/cm³."]}, "run_times": ["melt and quench on the learned potential PET-MAD-S 1.6 (with VASP's single points, to correct its pressure), 6 runs (96 to 99 atoms): 3,165 to 7,351 s each on 4 vCPUs (AMD EPYC, Intel Xeon).", "r²SCAN+rVV10 relaxation in VASP, 6 runs (96 to 99 atoms): 525 to 1,505 s each on 16 vCPUs (AMD EPYC, Intel Xeon).", "r²SCAN response to a field in VASP, 4 runs (96 to 99 atoms): 1,007 to 1,757 s each on 16 vCPUs (AMD EPYC).", "r²SCAN+rVV10 force constants in VASP, 4 runs (96 to 99 atoms): 791 to 1,365 s each on 16 vCPUs (AMD EPYC).", "r²SCAN+rVV10 elastic constants in VASP, 6 runs (96 to 99 atoms): 1,275 to 2,756 s each on 16 vCPUs (AMD EPYC, Intel Xeon).", "HSE06 levels in VASP, 4 runs (96 to 99 atoms): 122 to 257 s each on 16 vCPUs (AMD EPYC, Intel Xeon).", "r²SCAN optical spectrum in VASP, 4 runs (96 to 99 atoms): 352 to 506 s each on 16 vCPUs (AMD EPYC, Intel Xeon)."]}